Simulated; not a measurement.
{"conductor": "RuAl (CsCl type)", "boundary": "Σ3 (111)[1-10] symmetric tilt boundary", "disorientation_deg": 60.0, "guest": "Ag in place of Ru", "series": ["The resistance that guests add to the Σ3 (111)[1-10] symmetric tilt boundary of RuAl (CsCl type)", "The resistance that Ag adds to conductors' grain boundaries"], "method": "Landauer transmission at zero bias between two semi-infinite perfect crystals, from plane-wave PAW DFT in our DFT code, in r²SCAN, PBEsol and LAK (the meta-GGA of Lebeda, Aschebrock and Kümmel), all on one structure. The junction's potential comes from a slab of 54 atoms, with about 15 Å or more of each crystal, k-points that span 38 Å or more, a Gaussian smearing of 0.1 eV and no search for lower electronic states. Each crystal's potential comes from a bulk run of its own. The plane waves fade out smoothly around 450 eV in r²SCAN, 360 eV in PBEsol and 570 eV in LAK. The conductance per area, G, is averaged over the electrons' energies at 300 K, with the atoms at rest, and is summed over 1,287 inequivalent k-points in r²SCAN, which the program refined. With G₁ and G₂ the perfect crystals' ballistic conductances, the specific resistance is 1/G − (1/G₁ + 1/G₂)/2, a formula that takes the arriving electrons' directions to be randomised. 1 fΩ m² is 10⁻¹⁵ Ω m². Those sizes and methods are of the cell with 6.49 guests per nm². The clean boundary has the same cutoffs, in its own repeat.", "structure_found_by": "The clean boundary is flat, ordered and at 0 K. 1,140 trials on interatomic potentials, ranked by the learned potential PET-MAD, proposed its forms, at the crystal's own composition. r²SCAN relaxed the best in a periodic bicrystal, whose boundaries are about 12 Å apart, and this is the lowest that ended soundly, or the simplest that ties with it. It was then set between two perfect crystals at r²SCAN's lattice, which were held at the offset of that bicrystal's grains, and r²SCAN relaxed the 19 Å between them again, in a slab with about 7 Å or more of each. At 1.62 guests per nm², a learned potential proposed the guest's sites, r²SCAN relaxed 2 of them, and the lowest sound one was taken. Each denser cell starts from that site in a smaller repeat, with no new search, so it needn't be the lowest form at its coverage, and whether it would form wasn't calculated. Every cell was relaxed as a bicrystal with guests at one of its two boundaries, whose grains could part and slide, and then between perfect crystals as the clean one was. The guests are an ordered array, and not a random one. The dilute guest had no moment over 0.1 μB, so no cell has spin.", "tests": "On 15 ordered grain boundaries in 11 conductors, 25 Å of each crystal in the slab changed the resistance by at most 0.5%. Relaxing a region about 10 Å thicker around each of those boundaries changed its resistance by at most 2%. As a second code, SIESTA with TBtrans repeated 200 of our smaller ordered boundaries in PBEsol, on the same structures and by the same formula. Of those, 95 had a guest, and 183 were drawn at random. It gave no result on 2 more. Our DFT code's whole resistance differed from SIESTA's by a median 1.3%, and by at most 20%. In seven null tests, in which the guest was the host's own atom in a shaken supercell, the resistance came within 1.5% of the clean boundary's, and our margin for a real change is twice that. Without the refined run, what the guests add in the main method moved by a median 0.2% of the clean boundary's resistance, and by at most 3%, in 51 cells of 19 cases. A null test at copper's coherent twin was then 3.6% off, so without that run the margin is 7% at a boundary that reflects under a tenth.", "lab_check": "We found no usable measurement of what a known amount of an impurity adds to a boundary's resistance. On elemental metals' clean boundaries this method missed its lab check, as in earlier studies, since real polycrystals resisted up to several times as much.", "the_dilute_site": {"about": "In r²SCAN, PBEsol and RPBE, on r²SCAN's structures, scaled to each method's lattice, at a fixed length and at 0 K. A negative energy favours the boundary over the guest's lowest such site in the bulk. In 20 tests, twice the area moved such an energy by about 0.04 eV on average (3 to 6% of the mean size), and by 0.2 eV at most. The lab check above isn't of these energies.", "sort": "in place of Ru", "distance_from_the_boundary's_plane_A": 2.81, "segregation_energy_eV": {"r²SCAN": 0.3, "PBEsol": 0.24, "RPBE": 0.24}}, "by_coverage": [{"guests_per_nm2": 1.62, "guests'_spacing_along_their_rows_and_between_those_A": [8.4, 7.3], "doubts": ["Some of these results are doubtful; see the notes after them."], "results": {"r²SCAN": {"specific_resistance_fOhm_m2": 1.5, "conductance_per_fOhm_m2": 0.4504, "perfect_crystal's_ballistic_conductance_per_fOhm_m2": 1.39, "percent_of_channels_reflected": 67.6, "program's_estimate_of_the_k_sum's_error_in_the_conductance_percent": 0.7}, "PBEsol": {"specific_resistance_fOhm_m2": 1.47, "conductance_per_fOhm_m2": 0.4554, "perfect_crystal's_ballistic_conductance_per_fOhm_m2": 1.38, "percent_of_channels_reflected": 67.1, "program's_estimate_of_the_k_sum's_error_in_the_conductance_percent": 0.7}, "LAK": {"specific_resistance_fOhm_m2": 1.55, "conductance_per_fOhm_m2": 0.4391, "perfect_crystal's_ballistic_conductance_per_fOhm_m2": 1.38, "percent_of_channels_reflected": 68.3, "program's_estimate_of_the_k_sum's_error_in_the_conductance_percent": 0.6}}, "clean_boundary's_specific_resistance_fOhm_m2": {"r²SCAN": 1.5, "PBEsol": 1.5, "LAK": 1.53}, "added_resistance_fOhm_m2": {"r²SCAN": 0.0, "PBEsol": -0.02, "LAK": 0.03}, "added_as_percent_of_the_clean": {"r²SCAN": 0, "PBEsol": -2, "LAK": 2}, "agreement": "The change is within our margin of 3% in every method.", "in_r²SCAN": {"guest's_neighbours_within_1.25_times_its_shortest_bonds_A": {"Al": [2.66, 2.66, 2.66, 2.71, 2.71, 2.71, 2.71, 2.84], "Ru": [2.91, 2.91, 2.91, 2.92, 2.92, 2.92]}, "widening_over_the_clean_boundary_A": 0.04, "grains'_slide_from_the_start_A": 0.0, "largest_change_in_a_distance_under_3.5_A_from_the_start_A": 0.03, "guest's_Bader_charge_e": -0.86}, "notes_on_the_results": {"doubts": ["In r²SCAN and PBEsol and LAK this cell or the clean one lacks the second, refined self-consistent run, so their difference is less sure."]}}, {"guests_per_nm2": 3.24, "guests'_spacing_along_their_rows_and_between_those_A": [4.2, 7.3], "doubts": ["Some of these results are doubtful; see the notes after them."], "results": {"r²SCAN": {"specific_resistance_fOhm_m2": 1.67, "conductance_per_fOhm_m2": 0.4178, "perfect_crystal's_ballistic_conductance_per_fOhm_m2": 1.39, "percent_of_channels_reflected": 69.9, "program's_estimate_of_the_k_sum's_error_in_the_conductance_percent": 0.7}, "PBEsol": {"specific_resistance_fOhm_m2": 1.61, "conductance_per_fOhm_m2": 0.4281, "perfect_crystal's_ballistic_conductance_per_fOhm_m2": 1.39, "percent_of_channels_reflected": 69.1, "program's_estimate_of_the_k_sum's_error_in_the_conductance_percent": 0.7}, "LAK": {"specific_resistance_fOhm_m2": 1.75, "conductance_per_fOhm_m2": 0.4049, "perfect_crystal's_ballistic_conductance_per_fOhm_m2": 1.39, "percent_of_channels_reflected": 70.8, "program's_estimate_of_the_k_sum's_error_in_the_conductance_percent": 0.8}}, "clean_boundary's_specific_resistance_fOhm_m2": {"r²SCAN": 1.5, "PBEsol": 1.5, "LAK": 1.53}, "added_resistance_fOhm_m2": {"r²SCAN": 0.17, "PBEsol": 0.12, "LAK": 0.22}, "added_as_percent_of_the_clean": {"r²SCAN": 11, "PBEsol": 8, "LAK": 14}, "agreement": "All 3 methods with a value have it raise the resistance, by 8% to 14%.", "in_r²SCAN": {"guest's_neighbours_within_1.25_times_its_shortest_bonds_A": {"Al": [2.66, 2.67, 2.67, 2.7, 2.7, 2.7, 2.73, 2.86], "Ru": [2.91, 2.91, 2.91, 2.91, 2.97, 2.97]}, "widening_over_the_clean_boundary_A": 0.1, "grains'_slide_from_the_start_A": 0.04, "largest_change_in_a_distance_under_3.5_A_from_the_start_A": 0.1, "guest's_Bader_charge_e": -0.88}, "notes_on_the_results": {"doubts": ["In r²SCAN and PBEsol and LAK this cell or the clean one lacks the second, refined self-consistent run, so their difference is less sure."]}}, {"guests_per_nm2": 6.49, "guests'_spacing_along_their_rows_and_between_those_A": [4.2, 3.7], "doubts": ["Some of these results are doubtful; see the notes after them."], "results": {"r²SCAN": {"specific_resistance_fOhm_m2": 1.92, "conductance_per_fOhm_m2": 0.3785, "perfect_crystal's_ballistic_conductance_per_fOhm_m2": 1.39, "percent_of_channels_reflected": 72.7, "program's_estimate_of_the_k_sum's_error_in_the_conductance_percent": 0.8}, "PBEsol": {"specific_resistance_fOhm_m2": 1.9, "conductance_per_fOhm_m2": 0.3819, "perfect_crystal's_ballistic_conductance_per_fOhm_m2": 1.39, "percent_of_channels_reflected": 72.5, "program's_estimate_of_the_k_sum's_error_in_the_conductance_percent": 0.7}, "LAK": {"specific_resistance_fOhm_m2": 2.02, "conductance_per_fOhm_m2": 0.3654, "perfect_crystal's_ballistic_conductance_per_fOhm_m2": 1.39, "percent_of_channels_reflected": 73.6, "program's_estimate_of_the_k_sum's_error_in_the_conductance_percent": 0.7}}, "clean_boundary's_specific_resistance_fOhm_m2": {"r²SCAN": 1.5, "PBEsol": 1.5, "LAK": 1.53}, "added_resistance_fOhm_m2": {"r²SCAN": 0.42, "PBEsol": 0.4, "LAK": 0.49}, "added_as_percent_of_the_clean": {"r²SCAN": 28, "PBEsol": 27, "LAK": 32}, "agreement": "All 3 methods with a value have it raise the resistance, by 27% to 32%.", "in_r²SCAN": {"guest's_neighbours_within_1.25_times_its_shortest_bonds_A": {"Al": [2.66, 2.66, 2.66, 2.68, 2.68, 2.68, 2.77, 2.94], "Ru": [2.92, 2.92, 2.92, 2.95, 2.95, 2.95]}, "widening_over_the_clean_boundary_A": 0.18, "grains'_slide_from_the_start_A": 0.01, "largest_change_in_a_distance_under_3.5_A_from_the_start_A": 0.12, "guest's_Bader_charge_e": -0.9}, "notes_on_the_results": {"doubts": ["In r²SCAN and PBEsol and LAK this cell or the clean one lacks the second, refined self-consistent run, so their difference is less sure."]}}], "the_boundary": {"about": "In r²SCAN, for the clean boundary in the periodic bicrystal. A bond joins unlike atoms within 3.23 Å. An atom is disturbed if its neighbours lie, as a root mean square, over a tenth of the shortest bond from their places in either grain.", "lattice_constants_A": [2.983, 2.983, 2.983], "energy_J_m2": 1.557, "excess_volume_A3_per_A2": 0.43, "repeat's_area_A2": 15.4, "the_boundary's_plane_is": "a mirror", "disturbed_atoms_per_nm2": 32.4, "net_bonds_missing_per_nm2": 13.0, "shortest_distances_A": {"bicrystal": {"Al–Al": 2.92, "Al–Ru": 2.49, "Ru–Ru": 2.32}, "bulk": {"Al–Al": 2.98, "Al–Ru": 2.58, "Ru–Ru": 2.98}}}, "structure_at_6.49_guests_per_nm2": {"guest's_place_among_the_atoms_between_counted_from_0": 6, "repeat_in_the_plane_A": [[4.2186, 0.0, 0.0], [2.1093, 3.6535, 0.0]], "lower_crystal": {"fills_the_heights_below_A": 4.053, "vectors_A": [[-2.1093, 3.6535, 0.0], [-4.2186, 0.0, 0.0], [-2.1093, 1.2178, 1.7223]], "atoms_A": [["Ru", 2.109, 0.002, 6.206], ["Al", 2.109, 0.002, 8.79]]}, "atoms_between_A": [["Ru", 2.108, 2.438, 4.468], ["Al", 4.218, 1.22, 5.371], ["Ru", 2.108, 0.003, 6.235], ["Al", 2.108, 2.438, 6.984], ["Ru", 4.217, 1.221, 8.085], ["Al", 2.108, 0.003, 8.683], ["Ag", 2.108, 2.439, 9.75], ["Al", 4.217, 1.221, 10.863], ["Ru", 2.107, 0.003, 11.358], ["Al", 2.105, 2.44, 12.689], ["Ru", 2.104, 0.005, 13.754], ["Al", 4.214, 1.222, 14.625], ["Ru", 2.105, 2.44, 15.327], ["Al", 2.106, 0.004, 16.367], ["Ru", 4.215, 1.222, 17.158], ["Al", 2.106, 2.44, 17.991], ["Ru", 2.106, 0.004, 18.901], ["Al", 4.216, 1.221, 19.738], ["Ru", 2.107, 2.439, 20.607], ["Al", 2.107, 0.003, 21.481]], "upper_crystal": {"fills_the_heights_above_A": 21.901, "vectors_A": [[2.1093, -3.6535, 0.0], [4.2186, 0.0, 0.0], [2.1093, -1.2178, 1.7223]], "atoms_A": [["Ru", 2.107, 0.003, 18.887], ["Al", 2.107, 0.003, 21.47]]}}, "notes_on_the_results": {"doubts": ["In r²SCAN the guest hardly binds to this boundary, if at all, so it wouldn't gather there. Its site lies 2.8 Å from the plane, inside a grain."]}, "run_times": ["r²SCAN relaxation between two leads, in our DFT code, 2 runs (36 to 37 atoms): 12 to 70 s each on 16 vCPUs (AMD EPYC).", "r²SCAN relaxation of a bicrystal and its third vector, in our DFT code, 2 runs (112 atoms): 30 to 56 s each on 32 vCPUs (AMD EPYC, Intel Xeon).", "r²SCAN relaxation between two leads, in our DFT code (148 atoms): 252 s on 32 vCPUs (AMD EPYC 9755).", "r²SCAN transmission in our DFT code, 2 runs (108 to 220 atoms): 74 to 223 s each on one H100.", "PBEsol transmission in our DFT code, 2 runs (108 to 220 atoms): 71 to 209 s each on one H100.", "transmission in our DFT code, with no result as it stopped with an error: 2 s on one H100.", "LAK transmission in our DFT code (220 atoms): 8,017 s on 32 vCPUs (Intel Xeon).", "r²SCAN transmission in our DFT code, 2 runs (54 to 55 atoms): 186 to 1,155 s each on 16 vCPUs (Intel Xeon).", "PBEsol transmission in our DFT code, 2 runs (54 to 55 atoms): 139 to 2,227 s each on 16 vCPUs (Intel Xeon, Intel Xeon 6975P-C).", "LAK transmission in our DFT code, 2 runs (54 to 55 atoms): 338 to 4,627 s each on 16 vCPUs (Intel Xeon).", "r²SCAN relaxation of a bicrystal and its third vector, in our DFT code, 4 runs (28 to 56 atoms): 13 to 166 s each on 16 vCPUs (Intel Xeon).", "r²SCAN relaxation between two leads, in our DFT code (72 atoms): 23 s on one H100.", "LAK transmission in our DFT code (108 atoms): 108 s on one H100."]}